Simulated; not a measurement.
{"formula": "Tb5NiPb3", "space_group": "P6_3/mcm", "property": "shifts of the vibrations at Γ with pressure", "method": {"name": "harmonic modes at Γ, from force constants by perturbation theory in r²SCAN, in cells with 2% less and more volume, with the shape and atoms relaxed", "program": "Our DFT code, with our own scripts for the modes and their slopes", "known_error": "In our only test on a metal, Sb, the slope was nearly twice the measured one, while in 14 insulators without moments, half of 62 measured slopes, all under 10 cm⁻¹ per GPa, were met within 0.4."}, "notes": ["A Grüneisen parameter is −d ln ν/d ln V, and a slope is that times the frequency over the bulk modulus, both at zero pressure and 0 K.", "A line whose frequency is imaginary or zero is given no shift.", "Under 50 cm⁻¹ neither a Grüneisen parameter nor a slope counts as a value, since a small error in the forces can change them much.", "In our tests, two codes' Grüneisen parameters differed by up to 0.15 for lines above 170 cm⁻¹, and mostly by up to 0.4 for those from 90 to 150, and none under 90 was compared. For a line near 90 cm⁻¹ that pressure softens fast, they were −5.9 and −4.4.", "A negative frequency is an imaginary one.", "The k-points can move a metal's low modes far: in our tests a denser mesh raised one by half in one metal, and made a large imaginary one real in another.", "The vibrations are calculated without spin–orbit coupling, which can shift them with such heavy atoms.", "Our tests of these vibrations against measurement had no crystal with a partly filled 4f shell in the core.", "The remaining notes are on the crystal's structure and ground state.", "Tb is calculated as trivalent, with its 4f electrons held in the core, so their moment and levels are left out. Its PAW file is pslibrary's, regenerated with an added f projector that was set by agreement with VASP.", "The ground state's values with spin–orbit coupling are our DFT code's without it, plus the changes that VASP finds in r²SCAN, since our DFT code can't add it with our PAW files that hold 4f electrons in the core."], "caution": "Some of these results are doubtful; see the notes after them.", "values": {"highest_mode_slope_cm-1_per_GPa": null, "highest_mode_gruneisen_parameter": null, "least_gruneisen_parameter_of_modes_from_50_cm-1": null, "modes": [{"frequency_cm-1": -23, "symmetry": "B1u", "allowed_in": "neither Raman nor infrared", "gruneisen_parameter": null, "slope_cm-1_per_GPa": null, "kinetic_energy_and_motion": "Ni 51%, Tb 41%"}, {"frequency_cm-1": 19, "symmetry": "E2u", "allowed_in": "neither Raman nor infrared", "gruneisen_parameter": null, "slope_cm-1_per_GPa": null, "kinetic_energy_and_motion": "Tb 78%, Ni 21%"}, {"frequency_cm-1": 25, "symmetry": "E1g", "allowed_in": "Raman", "gruneisen_parameter": null, "slope_cm-1_per_GPa": null, "kinetic_energy_and_motion": "Tb 51%, Pb 49%"}, {"frequency_cm-1": 51, "symmetry": "A2u", "allowed_in": "infrared", "gruneisen_parameter": null, "slope_cm-1_per_GPa": null, "kinetic_energy_and_motion": "Tb 62%, Pb 28%"}, {"frequency_cm-1": 52, "symmetry": "E1u", "allowed_in": "infrared", "gruneisen_parameter": null, "slope_cm-1_per_GPa": null, "kinetic_energy_and_motion": "Tb 62%, Ni 24%"}, {"frequency_cm-1": 53, "symmetry": "E2u", "allowed_in": "neither Raman nor infrared", "gruneisen_parameter": null, "slope_cm-1_per_GPa": null, "kinetic_energy_and_motion": "Pb 91%"}, {"frequency_cm-1": 55, "symmetry": "E2g", "allowed_in": "Raman", "gruneisen_parameter": null, "slope_cm-1_per_GPa": null, "kinetic_energy_and_motion": "Pb 52%, Tb 48%"}, {"frequency_cm-1": 59, "symmetry": "E1g", "allowed_in": "Raman", "gruneisen_parameter": null, "slope_cm-1_per_GPa": null, "kinetic_energy_and_motion": "Tb 95%"}, {"frequency_cm-1": 70, "symmetry": "E2g", "allowed_in": "Raman", "gruneisen_parameter": null, "slope_cm-1_per_GPa": null, "kinetic_energy_and_motion": "Tb 74%, Pb 26%"}, {"frequency_cm-1": 71, "symmetry": "A2g", "allowed_in": "neither Raman nor infrared", "gruneisen_parameter": null, "slope_cm-1_per_GPa": null, "kinetic_energy_and_motion": "Pb 60%, Tb 40%"}, {"frequency_cm-1": 72, "symmetry": "E1u", "allowed_in": "infrared", "gruneisen_parameter": null, "slope_cm-1_per_GPa": null, "kinetic_energy_and_motion": "Pb 61%, Tb 37%"}, {"frequency_cm-1": 72, "symmetry": "B2g", "allowed_in": "neither Raman nor infrared", "gruneisen_parameter": null, "slope_cm-1_per_GPa": null, "kinetic_energy_and_motion": "Pb 99%"}, {"frequency_cm-1": 76, "symmetry": "A1g", "allowed_in": "Raman", "gruneisen_parameter": null, "slope_cm-1_per_GPa": null, "kinetic_energy_and_motion": "Pb 85%"}, {"frequency_cm-1": 76, "symmetry": "B1g", "allowed_in": "neither Raman nor infrared", "gruneisen_parameter": null, "slope_cm-1_per_GPa": null, "kinetic_energy_and_motion": "Tb 100%"}, {"frequency_cm-1": 78, "symmetry": "B2u", "allowed_in": "neither Raman nor infrared", "gruneisen_parameter": null, "slope_cm-1_per_GPa": null, "kinetic_energy_and_motion": "Tb 56%, Pb 44%"}, {"frequency_cm-1": 78, "symmetry": "E2u", "allowed_in": "neither Raman nor infrared", "gruneisen_parameter": null, "slope_cm-1_per_GPa": null, "kinetic_energy_and_motion": "Tb 92%"}, {"frequency_cm-1": 84, "symmetry": "B1u", "allowed_in": "neither Raman nor infrared", "gruneisen_parameter": null, "slope_cm-1_per_GPa": null, "kinetic_energy_and_motion": "Pb 88%"}, {"frequency_cm-1": 88, "symmetry": "A2u", "allowed_in": "infrared", "gruneisen_parameter": null, "slope_cm-1_per_GPa": null, "kinetic_energy_and_motion": "Tb 70%, Pb 30%"}, {"frequency_cm-1": 93, "symmetry": "E2g", "allowed_in": "Raman", "gruneisen_parameter": null, "slope_cm-1_per_GPa": null, "kinetic_energy_and_motion": "Pb 64%, Tb 36%"}, {"frequency_cm-1": 96, "symmetry": "B2g", "allowed_in": "neither Raman nor infrared", "gruneisen_parameter": null, "slope_cm-1_per_GPa": null, "kinetic_energy_and_motion": "Tb 99%"}, {"frequency_cm-1": 97, "symmetry": "E1g", "allowed_in": "Raman", "gruneisen_parameter": null, "slope_cm-1_per_GPa": null, "kinetic_energy_and_motion": "Tb 55%, Pb 45%"}, {"frequency_cm-1": 108, "symmetry": "E2g", "allowed_in": "Raman", "gruneisen_parameter": null, "slope_cm-1_per_GPa": null, "kinetic_energy_and_motion": "Tb 70%, Pb 30%"}, {"frequency_cm-1": 109, "symmetry": "A2g", "allowed_in": "neither Raman nor infrared", "gruneisen_parameter": null, "slope_cm-1_per_GPa": null, "kinetic_energy_and_motion": "Tb 79%, Pb 21%"}, {"frequency_cm-1": 111, "symmetry": "E1u", "allowed_in": "infrared", "gruneisen_parameter": null, "slope_cm-1_per_GPa": null, "kinetic_energy_and_motion": "Tb 58%, Pb 42%"}, {"frequency_cm-1": 112, "symmetry": "B2u", "allowed_in": "neither Raman nor infrared", "gruneisen_parameter": null, "slope_cm-1_per_GPa": null, "kinetic_energy_and_motion": "Pb 56%, Tb 44%"}, {"frequency_cm-1": 119, "symmetry": "E2g", "allowed_in": "Raman", "gruneisen_parameter": null, "slope_cm-1_per_GPa": null, "kinetic_energy_and_motion": "Tb 72%, Pb 28%"}, {"frequency_cm-1": 123, "symmetry": "E1u", "allowed_in": "infrared", "gruneisen_parameter": null, "slope_cm-1_per_GPa": null, "kinetic_energy_and_motion": "Tb 61%, Pb 39%"}, {"frequency_cm-1": 124, "symmetry": "A1g", "allowed_in": "Raman", "gruneisen_parameter": null, "slope_cm-1_per_GPa": null, "kinetic_energy_and_motion": "Tb 85%"}, {"frequency_cm-1": 131, "symmetry": "A2u", "allowed_in": "infrared", "gruneisen_parameter": null, "slope_cm-1_per_GPa": null, "kinetic_energy_and_motion": "Ni 86%"}, {"frequency_cm-1": 132, "symmetry": "E2u", "allowed_in": "neither Raman nor infrared", "gruneisen_parameter": null, "slope_cm-1_per_GPa": null, "kinetic_energy_and_motion": "Ni 78%, Tb 22%"}, {"frequency_cm-1": 133, "symmetry": "B1u", "allowed_in": "neither Raman nor infrared", "gruneisen_parameter": null, "slope_cm-1_per_GPa": null, "kinetic_energy_and_motion": "Tb 78%, Ni 22%"}, {"frequency_cm-1": 137, "symmetry": "A2g", "allowed_in": "neither Raman nor infrared", "gruneisen_parameter": null, "slope_cm-1_per_GPa": null, "kinetic_energy_and_motion": "Tb 81%, Pb 19%"}, {"frequency_cm-1": 142, "symmetry": "B1u", "allowed_in": "neither Raman nor infrared", "gruneisen_parameter": null, "slope_cm-1_per_GPa": null, "kinetic_energy_and_motion": "Tb 80%, Ni 16%"}, {"frequency_cm-1": 151, "symmetry": "E1u", "allowed_in": "infrared", "gruneisen_parameter": null, "slope_cm-1_per_GPa": null, "kinetic_energy_and_motion": "Ni 70%, Tb 29%"}], "bulk_modulus_GPa": 62, "percent_change_of_axes_for_1_percent_of_volume": {"a": 0.24, "c": 0.51}}, "structure": {"cell": {"a": 9.138, "c": 6.748}, "sites": [["Tb", "4d", "1/3", "2/3", 0], ["Tb", "6g", 0.2372, 0, 0.25], ["Ni", "2b", 0, 0, 0], ["Pb", "6g", 0.6, 0, 0.25]], "relaxed_in": "r²SCAN", "starting_structure": "a calculated one from the Materials Project"}, "ground_state": {"method": "r²SCAN", "program": "our DFT code", "energy_above_hull_meV_per_atom": 18, "magnetic_order_without_4f_moments": "none"}, "notes_on_the_results": {"notes": ["If it's really a metal, free electrons largely hide the infrared lines.", "An imaginary frequency means that in r²SCAN the crystal would distort along that vibration. Moving the atoms along the vibration at 23i cm⁻¹ would lower the space group to P-62m.", "No shift counts as a value, since the structure is unstable as calculated.", "Its harmonic spectrum, by frozen waves, has a mode of 28i cm⁻¹ at M, so the crystal may distort at 0 K, and all of this is for the undistorted structure."]}, "run_times": {"this_property": ["Our DFT code, r²SCAN relaxation in a fixed cell, 5 runs (18 atoms, 288 k-points): from 38 s (1 step) to 92 s (3 steps) on 16 vCPUs (Intel Xeon), summing to 5.1 min.", "Our DFT code, r²SCAN DFPT Γ-point phonons with their ground state, 3 runs (18 atoms, 288 k-points): 95 min to 1.8 h each on 16 vCPUs (Intel Xeon), summing to 5.1 h.", "Together these used 82 vCPU-hours."]}}